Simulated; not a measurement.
{"formula": "EuH2", "space_group": "Pnma", "property": "infrared spectrum", "method": {"name": "r²SCAN, from the harmonic vibrations at Γ and the Born charges, with those charges from Berry phases, and with the electronic permittivity in HSE06", "program": "dft", "known_error": "In our tests of r²SCAN on 200 measured infrared and Raman lines of 41 crystals, half of the frequencies were within 1.6% and nine in ten within 7%, soft ones worst, but no intensity was compared with a measurement; none of those tests was on a magnet."}, "notes": ["In our tests HSE06's electronic permittivity was 5% below the measured one in MnO, but 20 and 51% above it in two compounds of Eu.", "By symmetry, the optical modes are 6Ag + 3B1g + 6B2g + 3B3g, seen in Raman spectra alone; 5B1u + 2B2u + 5B3u, seen in infrared spectra alone; and 3Au, seen in neither.", "Only a few kinds of bond are examined in naming a mode's motion, so it may also stretch others.", "The lines are at their harmonic, transverse frequencies. Stability away from Γ wasn't calculated. Intensities are areas, averaged over directions and for a mole of the formula as it's written. A relative one has the largest as 100, and is null where symmetry forbids the line. Brackets give the direction of the field that is absorbed. Only the main shares of the kinetic energy are given.", "The remaining notes are on the crystal's structure and ground state.", "r²SCAN can make the volume of a compound of divalent Eu 5% too small.", "r²SCAN puts europium's filled 4f states too high, so the real gap may be much wider than r²SCAN's.", "r²SCAN can choose the wrong magnetic order, or give one to a crystal that really has none."], "caution": "Some of these results are doubtful; see the notes after them.", "structure": {"cell": {"a": 6.109, "b": 3.709, "c": 7.076}, "sites": [["Eu", "4c", 0.2418, 0.25, 0.115], ["H", "4c", 0.3568, 0.25, 0.4309], ["H", "4c", 0.4687, 0.25, 0.82]], "relaxed_in": "r²SCAN", "starting_structure": "a measured one, of the deuterated compound, from the Crystallography Open Database"}, "values": {"infrared_active_lines": 12, "strongest_line_cm-1": 601, "its_intensity_km_per_mol": 1393, "total_intensity_km_per_mol": 5412, "highest_polar_longitudinal_frequency_cm-1": 1129, "lines": [{"frequency_cm-1": 64, "symmetry": "Au", "relative_intensity": null, "raman_active": false, "kinetic_energy": "Eu 100%"}, {"frequency_cm-1": 75, "symmetry": "B3g", "relative_intensity": null, "raman_active": true, "kinetic_energy": "Eu 100%"}, {"frequency_cm-1": 76, "symmetry": "Ag", "relative_intensity": null, "raman_active": true, "kinetic_energy": "Eu 100%"}, {"frequency_cm-1": 91, "symmetry": "B1g", "relative_intensity": null, "raman_active": true, "kinetic_energy": "Eu 100%"}, {"frequency_cm-1": 93, "symmetry": "B1u (∥ c)", "relative_intensity": 0, "raman_active": false, "kinetic_energy": "Eu 100%"}, {"frequency_cm-1": 100, "symmetry": "Ag", "relative_intensity": null, "raman_active": true, "kinetic_energy": "Eu 100%"}, {"frequency_cm-1": 113, "symmetry": "B2g", "relative_intensity": null, "raman_active": true, "kinetic_energy": "Eu 100%"}, {"frequency_cm-1": 116, "symmetry": "B3u (∥ a)", "relative_intensity": 0, "raman_active": false, "kinetic_energy": "Eu 99%"}, {"frequency_cm-1": 130, "symmetry": "B2g", "relative_intensity": null, "raman_active": true, "kinetic_energy": "Eu 100%"}, {"frequency_cm-1": 601, "symmetry": "B1u (∥ c)", "relative_intensity": 100, "raman_active": false, "kinetic_energy": "H 99%", "motion": "stretches Eu–H"}, {"frequency_cm-1": 608, "symmetry": "B3u (∥ a)", "relative_intensity": 36, "raman_active": false, "kinetic_energy": "H 99%", "motion": "stretches Eu–H"}, {"frequency_cm-1": 638, "symmetry": "B2u (∥ b)", "relative_intensity": 91, "raman_active": false, "kinetic_energy": "H 99%", "motion": "stretches Eu–H"}, {"frequency_cm-1": 646, "symmetry": "Au", "relative_intensity": null, "raman_active": false, "kinetic_energy": "H 100%", "motion": "stretches Eu–H"}, {"frequency_cm-1": 661, "symmetry": "Ag", "relative_intensity": null, "raman_active": true, "kinetic_energy": "H 100%", "motion": "stretches Eu–H"}, {"frequency_cm-1": 667, "symmetry": "B1g", "relative_intensity": null, "raman_active": true, "kinetic_energy": "H 100%", "motion": "stretches Eu–H"}, {"frequency_cm-1": 690, "symmetry": "B3u (∥ a)", "relative_intensity": 68, "raman_active": false, "kinetic_energy": "H 99%"}, {"frequency_cm-1": 703, "symmetry": "B3g", "relative_intensity": null, "raman_active": true, "kinetic_energy": "H 100%", "motion": "stretches Eu–H"}, {"frequency_cm-1": 715, "symmetry": "Ag", "relative_intensity": null, "raman_active": true, "kinetic_energy": "H 100%"}, {"frequency_cm-1": 726, "symmetry": "B2g", "relative_intensity": null, "raman_active": true, "kinetic_energy": "H 100%", "motion": "stretches Eu–H"}, {"frequency_cm-1": 751, "symmetry": "B1u (∥ c)", "relative_intensity": 8, "raman_active": false, "kinetic_energy": "H 100%", "motion": "stretches Eu–H"}, {"frequency_cm-1": 791, "symmetry": "B2g", "relative_intensity": null, "raman_active": true, "kinetic_energy": "H 100%"}, {"frequency_cm-1": 842, "symmetry": "B3u (∥ a)", "relative_intensity": 21, "raman_active": false, "kinetic_energy": "H 100%"}, {"frequency_cm-1": 892, "symmetry": "B2g", "relative_intensity": null, "raman_active": true, "kinetic_energy": "H 100%"}, {"frequency_cm-1": 914, "symmetry": "B1u (∥ c)", "relative_intensity": 0, "raman_active": false, "kinetic_energy": "H 100%", "motion": "stretches Eu–H"}, {"frequency_cm-1": 923, "symmetry": "Ag", "relative_intensity": null, "raman_active": true, "kinetic_energy": "H 100%"}, {"frequency_cm-1": 933, "symmetry": "Au", "relative_intensity": null, "raman_active": false, "kinetic_energy": "H 100%"}, {"frequency_cm-1": 976, "symmetry": "B1g", "relative_intensity": null, "raman_active": true, "kinetic_energy": "H 100%"}, {"frequency_cm-1": 977, "symmetry": "B2u (∥ b)", "relative_intensity": 24, "raman_active": false, "kinetic_energy": "H 100%"}, {"frequency_cm-1": 1006, "symmetry": "B3g", "relative_intensity": null, "raman_active": true, "kinetic_energy": "H 100%"}, {"frequency_cm-1": 1016, "symmetry": "Ag", "relative_intensity": null, "raman_active": true, "kinetic_energy": "H 100%", "motion": "stretches Eu–H"}, {"frequency_cm-1": 1038, "symmetry": "B1u (∥ c)", "relative_intensity": 38, "raman_active": false, "kinetic_energy": "H 100%", "motion": "stretches Eu–H"}, {"frequency_cm-1": 1046, "symmetry": "B2g", "relative_intensity": null, "raman_active": true, "kinetic_energy": "H 100%", "motion": "stretches Eu–H"}, {"frequency_cm-1": 1067, "symmetry": "B3u (∥ a)", "relative_intensity": 3, "raman_active": false, "kinetic_energy": "H 100%", "motion": "stretches Eu–H"}]}, "ground_state": {"method": "r²SCAN", "program": "dft", "energy_above_hull_meV_per_atom": 0, "magnetic_order": "ferromagnetic"}, "notes_on_the_results": {"notes": ["The second strongest line, at 638 cm⁻¹, is 91% as strong as the strongest, so a small error could make them change places.", "The Born charges, as means over directions and each element's atoms, are 1.91 for Eu and −0.96 for H.", "The remaining notes are on the crystal's structure and ground state.", "Its volume ends 6% smaller than in the measured structure from which it began, which is beyond the usual error.", "Learned potentials relaxed some other structures of this formula and put them higher, and DFT didn't calculate them, so one may still be lower."]}, "run_times": {"this_property": ["r²SCAN finite-difference Γ-point phonons with their ground state (12 atoms, 240 k-points, spin-polarised): 3.1 min on 16 vCPUs (AMD EPYC).", "r²SCAN single point with Berry-phase polarisation, 13 runs (12 atoms, 360 k-points, spin-polarised): 12 to 29 s each on 16 vCPUs (AMD EPYC), summing to 4.8 min.", "HSE06 single point (12 atoms, 54 k-points, spin-polarised): 28 s on 16 vCPUs (AMD EPYC).", "HSE06 DFPT permittivity and Born charges with their ground state (12 atoms, 54 k-points, further k-points of its own for the field's response, spin-polarised): 2.4 min on 32 vCPUs (AMD EPYC).", "Together these used 3.5 vCPU-hours."]}}